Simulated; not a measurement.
{"formula": "ScIr3B3", "space_group": "P6_3/m", "property": "electric field gradients and quadrupole couplings", "method": {"name": "r²SCAN", "program": "dft", "known_error": "These runs use's own PAW data, which differ from the ground state's."}, "notes": ["The gradients are for atoms at rest. Vzz is the tensor's principal value of largest size. A coupling is the size of eQVzz/h, for the isotope's tabulated quadrupole moment Q (Stone, IAEA, INDC(NDS)-0833, 2021).", "Spin–orbit coupling is left out, which can move the gradients at and beside Ir. In our tests it moved some heavy elements' by next to nothing, and Bi's in Bi₂Se₃ by over half."], "caution": "Some of these results are doubtful; see the notes after them.", "structure": {"cell": {"a": 7.432, "c": 3.562}, "sites": [["Sc", "2c", "1/3", "2/3", 0.25], ["Ir", "6h", 0.3301, 0.0688, 0.25], ["B", "6h", 0.4451, 0.3926, 0.25]], "relaxed_in": "r²SCAN", "starting_structure": "a calculated one from the Alexandria database"}, "values": {"sites": {"Sc": {"Vzz_1e21_V_per_m2": 1.0, "asymmetry": 0.0, "isotope": "45Sc", "quadrupole_coupling_size_MHz": 5.32, "highest_NQR_line_MHz": 1.14}, "Ir": {"Vzz_1e21_V_per_m2": 16.1, "asymmetry": 0.24, "Vzz_axis": "at right angles to c", "isotope": "191Ir", "quadrupole_coupling_size_MHz": 317, "highest_NQR_line_MHz": 160}, "B": {"Vzz_1e21_V_per_m2": -0.63, "asymmetry": 0.31, "isotope": "11B", "quadrupole_coupling_size_MHz": 0.622, "highest_NQR_line_MHz": 0.316}}}, "ground_state": {"method": "r²SCAN", "program": "dft", "energy_above_hull_meV_per_atom": 103, "magnetic_order": "none"}, "notes_on_the_results": {"notes": ["By Löwdin's projections in the DFT code, Ir's d orbitals hold 7.87 electrons, and dxy + dx²−y² − (dxz + dyz)/2 − dz² is −0.03, with z along the axis of Vzz. These counts move charge from anions to cations, so they compare only between sites with like neighbours, and to about 0.03 electron. A positive imbalance makes Vzz more positive, but uneven p orbitals, which aren't counted, often outweigh it.", "The gradient at Ir is less sure than the known error says.", "At Sc and B, a coarser mesh of k-points may change the gradient by up to a quarter, or by 0.04 × 10²¹ V/m² where it is small."]}, "run_times": {"this_property": ["r²SCAN single point with electric field gradients (14 atoms, 1,350 k-points): 84 s on 4 vCPUs (Intel Xeon).", "r²SCAN single point with electric field gradients on a coarser k-mesh as a check (14 atoms, 686 k-points): 24 s on 4 vCPUs (Intel Xeon).", "r²SCAN single point (14 atoms, 686 k-points): 5 s on 16 vCPUs (AMD EPYC).", "Together these used 8.5 vCPU-minutes."]}}